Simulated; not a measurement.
{"fragment": "Al(CH3)3F", "formula": "AlC3H9F", "covered_by": "F*, 18 in the cell, or 16.7 a nm²", "face": "RuAl(100)", "about": "Part of a network of reactions for the thermal atomic layer deposition of RuAl on itself. The slab was cut from the crystal at rev-vdW-DF2's lattice (a = 2.993 Å), and is 8.8 Å thick, with its lowest 57% of atoms held and Al outermost. In rev-vdW-DF2 it had the lowest surface energy of 8 endings of 5 low-index faces that aren't polar, each in its smallest cell, at chemical potentials midway between those of the film's equilibria with its two neighbouring solids. In rev-vdW-DF2's tests of this slab with Cl, CO and an adatom, a finer k-mesh than the energies' moved an energy of adsorption by up to 0.02 eV (0.9%), a wider cell (where the site was the same) by 0.02 eV (0.9%), and more held layers by 0.02 eV (1.2%), where the percentages are of those energies' mean size.", "method": "Plane-wave PAW DFT in our DFT code. rev-vdW-DF2 made the structures and vibrations, from starts that learned potentials proposed, and r²SCAN+rVV10, optB88-vdW and RPBE are single points on those structures. optB88-vdW is close kin to rev-vdW-DF2, so their agreement shows little. RPBE has no dispersion, so it binds large fragments too weakly, to the slab and to each other. A star marks what is adsorbed. Energies are electronic, with no zero-point energy unless they say so. PET-MAD ran with D3 dispersion. The slab is Al48Ru36, with its lowest 48 atoms held, in a cell of 1.07 nm² by 30 Å, with a dipole correction. Its k-mesh is 2×2 shifted for structures and 3×3 for energies, which are extrapolated from a Gaussian smearing of 0.2 eV. Each energy had a search for lower electronic states. rev-vdW-DF2's also tested for a magnet, and the other methods have spin only where it found one. In a bond or a structure the slab's atoms are marked (s) and the layer's (l), and z is from the slab's highest atom under the layer alone. Atoms count as bonded within 1.22 times the sum of their covalent radii plus 0.1 Å, and hollows of different stacking aren't told apart. Wavenumbers are with the slab held still, so by the reduced mass the stretch of a bond to one of its atoms is too low, by up to about half where that atom is much the lighter. The layer is held still too, so the stretch of a heavy atom's bond to one of its light atoms can be several times too low. The layer's copies are spectators, and whatever the equation names is added to them. Every structure has that same count, which stay whole on the slab but are arranged anew, and its energy is taken against the layer alone, as its own search arranged it, which needn't be the lowest way. What is added can squeeze the spectators into the rest of a small cell, which can cost more than on a wide face at this coverage. Only a metal atom that is added, bare or in a complex, may bond to spectators, and not if one of its ligands is their like. Any other bond to one counts as another species, and so as another step. Whether such a layer would form, or last at a process's temperature, isn't tested here.", "the_layer_alone_in_rev-vdW-DF2": {"copies_by_their_bonds": {"F to 2 Al": 17, "F to 2 Al and 2 Ru": 1}}, "known_errors": ["Against 9 binding energies of H, O and small molecules on Ru, Rh and Ir, derived from measurements, the mean absolute error was 0.33 eV (29% of the mean size) in rev-vdW-DF2, 0.49 (43%) in r²SCAN+rVV10, 0.33 (29%) in optB88-vdW and 0.29 (25%) in RPBE. In rev-vdW-DF2, all of them were too strong. RPBE's error is mostly that of NH₃ and two alkanes, which it binds too weakly or not at all. In rev-vdW-DF2, 7 differences between them of over 0.2 eV (0.61 on average) were 25% off, and 100% had the right sign. So rev-vdW-DF2 missed our pass mark (0.2 eV and 25%, with differences under 50% off and 85% right in sign). Trends between faces are barely tested. No measured case had a halogen, a precursor or a large ligand, or was on Mo or a compound.", "In all 26 whole reactions that were checked against tabulated enthalpies (of metal halides, carbonyls and RuO₄), all four methods put the way from the gaseous precursor to the film too far uphill, by a mean 1.6 to 1.9 eV a molecule (47% to 57% of the mean size). Their spread doesn't show this error, and how it's shared among the steps is unknown.", "That check is of clean faces. Among spectators only two values were checked, water's binding among O on Ru and CO's barrier to burning among O on Rh (with 0.44 of a layer, against the measured 0.5), and the mean absolute error was 0.18 eV (20% of the mean size) in rev-vdW-DF2, 0.33 (37%) in r²SCAN+rVV10, 0.18 (21%) in optB88-vdW and 0.27 (30%) in RPBE. These are too few for a pass.", "A lower arrangement may exist. A fragment that is no step's reactant has seldom had such a start.", "Of 161 random states and tops on covered faces, a search twice as long from another seed found one lower by over 0.1 eV for 29 (18%), by 1.12 eV at most, and only a higher one for 25. It found one for 1 of the 2 that had none.", "In 14 random cases with no spin in the narrower cells, VASP's r²SCAN+rVV10 gave the saddles' heights over their two ends within 0.008 eV of this program's on average (1.0% of their mean size), and 0.04 eV at worst."], "search": "The learned potential PET-MAD relaxed 68 starts, and then 32 changes to the lowest. Some were set aside, as one of the slab's atoms left its site (23 starts); it broke up (2 starts). Another learned potential relaxed the lowest again. DFT relaxed 4 of the proposed structures.", "reaction": "Al(solid) + 3 CH4(g) + HF(g) → Al(CH3)3F* + 2 H2(g)", "its_energy_eV": {"covered": {"rev-vdW-DF2": 0.89, "r²SCAN+rVV10": 0.76, "optB88-vdW": 0.35, "RPBE": 2.13, "range": "1.78 eV, 172% of their mean size (0.54 eV without RPBE)", "signs": "agree"}, "clean": {"rev-vdW-DF2": -1.71, "r²SCAN+rVV10": -1.92, "optB88-vdW": -1.98, "RPBE": -0.27}}, "rise_from_the_clean_face_eV": {"rev-vdW-DF2": 2.61, "r²SCAN+rVV10": 2.68, "optB88-vdW": 2.33, "RPBE": 2.4, "range": "0.35 eV, 14% of their mean size (0.35 eV without RPBE)", "signs": "agree"}, "in_rev-vdW-DF2": {"bonded": "F to 1 Al", "bonded_on_the_clean_face": "Al to 4 Al and 1 Ru; C to 1 Al (×3); F to 1 Al", "bonds_to_the_slab_Å": {"F14–Al(s)": [1.75]}, "own_bonds_Å": {"Al1–C2": 2.0, "Al1–C6": 1.99, "Al1–C10": 2.0, "Al1–F14": 1.93}, "bader_charge_e": -0.52, "bader_charges_e": {"Al1": 2.32, "C2": -0.65, "C6": -0.66, "C10": -0.64, "F14": -0.91}, "work_function_eV": {"the_layer_alone": 6.17, "with_it": 6.13}, "to_the_nearest_spectators_Å": ["F14–F(l) 2.52", "F14–F(l) 2.56", "F14–F(l) 2.65"], "structure_Å": "Al1 0.00 0.00 3.64; C2 -1.25 -1.46 4.18; H3 -2.29 -1.17 3.97; H4 -1.01 -2.39 3.65; H5 -1.15 -1.63 5.27; C6 -0.50 1.87 4.09; H7 0.22 2.59 3.67; H8 -0.51 2.00 5.18; H9 -1.51 2.12 3.71; C10 1.93 -0.47 3.83; H11 2.15 -0.57 4.90; H12 2.56 0.33 3.41; H13 2.15 -1.42 3.33; F14 -0.28 0.03 1.72; Al(s) -1.42 0.11 0.40; F(l) -0.44 1.62 -0.22; F(l) -2.49 -1.15 1.18; F(l) 0.85 -2.23 0.94"}, "notes": ["Al(CH3)3F* is bound differently on the clean face (Al to 4 Al and 1 Ru; C to 1 Al (×3); F to 1 Al), so the two faces' values are of unlike states."], "doubts": ["Some of these results are doubtful; see the notes after them."], "notes_on_the_results": {"doubts": ["Al(CH3)3F*, with the layer, moves an atom of the slab by about 1.16 Å, so it doesn't simply lie on the face as that was cut.", "In rev-vdW-DF2 3 of 4 starts of Al(CH3)3F* didn't stay as they were. The lowest of those moved an atom of the surface by 2.0 Å, 0.19 eV below the given state, which may be short-lived."]}, "run_times": ["a search for a fragment's layers with the learned potential PET-MAD (109 atoms): 2,915 s on 16 vCPUs (AMD EPYC).", "anneals by molecular dynamics, and relaxations with a learned potential, and not DFT (102 atoms): 121 s on one shared H100.", "relaxations with a learned potential, and not DFT, 2 runs (102 to 116 atoms): 2 s each on one shared H100.", "rev-vdW-DF2 relaxation of a slab in our DFT code, 9 runs (102 to 116 atoms): 90 to 530 s each on 16 vCPUs (AMD EPYC, Intel Xeon).", "rev-vdW-DF2 single point on a slab in our DFT code, with a search for lower electronic states, 4 runs (102 to 116 atoms): 79 to 1,356 s each on 16 vCPUs (AMD EPYC, Intel Xeon).", "a search for a fragment's poses with the learned potential PET-MAD (98 atoms): 551 s on 16 vCPUs (AMD EPYC).", "a search for a fragment's poses among spectators with the learned potential PET-MAD (116 atoms): 677 s on 16 vCPUs (AMD EPYC).", "r²SCAN+rVV10 single point on a slab in our DFT code, with a search for lower electronic states, 2 runs (102 to 116 atoms): 224 to 275 s each on 16 vCPUs (AMD EPYC).", "optB88-vdW single point on a slab in our DFT code, with a search for lower electronic states, 2 runs (102 to 116 atoms): 50 to 95 s each on 16 vCPUs (AMD EPYC).", "RPBE single point on a slab in our DFT code, with a search for lower electronic states, 2 runs (102 to 116 atoms): 48 to 133 s each on 16 vCPUs (AMD EPYC, Intel Xeon).", "rev-vdW-DF2 force constants of an adsorbate by finite differences in our DFT code, 3 runs (116 atoms): 467 to 921 s each on 16 vCPUs (AMD EPYC, Intel Xeon)."]}